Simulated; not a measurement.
{"formula": "WMo2S6", "space_group": "P3m1", "property": "infrared spectrum", "method": {"name": "r²SCAN+rVV10, from the harmonic vibrations at Γ and the Born charges, with the response to a field in r²SCAN", "program": "dft", "known_error": "In our tests of r²SCAN on 200 measured infrared and Raman lines of 41 crystals, half of the frequencies were within 1.6% and nine in ten within 7%, soft ones worst, but no intensity was compared with a measurement."}, "notes": ["By symmetry, the optical modes are 8A1 + 8E, seen in both Raman and infrared spectra.", "Only a few kinds of bond are examined in naming a mode's motion, so it may also stretch others.", "The lines are at their harmonic, transverse frequencies. Stability away from Γ wasn't calculated. Intensities are areas, averaged over directions and for a mole of the formula as it's written. A relative one has the largest as 100. Brackets give the direction of the field that is absorbed. Only the main shares of the kinetic energy are given.", "The values leave out spin–orbit coupling."], "caution": "Some of these results are doubtful; see the notes after them.", "structure": {"cell": {"a": 3.171, "c": 19.266}, "sites": [["W", "1a", 0, 0, 0], ["Mo", "1a", 0, 0, 0.3538], ["Mo", "1b", "1/3", "2/3", 0.6765], ["S", "1a", 0, 0, 0.5958], ["S", "1a", 0, 0, 0.7573], ["S", "1b", "1/3", "2/3", 0.0811], ["S", "1b", "1/3", "2/3", 0.273], ["S", "1b", "1/3", "2/3", 0.4346], ["S", "1b", "1/3", "2/3", 0.9189]], "relaxed_in": "r²SCAN+rVV10", "starting_structure": "a calculated one from the Alexandria database"}, "values": {"infrared_active_lines": 16, "strongest_line_cm-1": 384, "its_intensity_km_per_mol": 38.8, "total_intensity_km_per_mol": 93.5, "highest_polar_longitudinal_frequency_cm-1": 473, "lines": [{"frequency_cm-1": 5, "symmetry": "E (⊥ c)", "relative_intensity": 0, "raman_active": true, "kinetic_energy": "S 34%, W 33%, Mo 33%"}, {"frequency_cm-1": 26, "symmetry": "E (⊥ c)", "relative_intensity": 0, "raman_active": true, "kinetic_energy": "Mo 53%, S 38%"}, {"frequency_cm-1": 37, "symmetry": "A1 (∥ c)", "relative_intensity": 0, "raman_active": true, "kinetic_energy": "W 40%, S 32%, Mo 28%"}, {"frequency_cm-1": 46, "symmetry": "A1 (∥ c)", "relative_intensity": 0, "raman_active": true, "kinetic_energy": "Mo 59%, S 39%"}, {"frequency_cm-1": 285, "symmetry": "E (⊥ c)", "relative_intensity": 0, "raman_active": true, "kinetic_energy": "S 100%", "motion": "stretches Mo–S"}, {"frequency_cm-1": 286, "symmetry": "E (⊥ c)", "relative_intensity": 0, "raman_active": true, "kinetic_energy": "S 100%", "motion": "stretches Mo–S"}, {"frequency_cm-1": 296, "symmetry": "E (⊥ c)", "relative_intensity": 0, "raman_active": true, "kinetic_energy": "S 100%", "motion": "stretches W–S"}, {"frequency_cm-1": 356, "symmetry": "E (⊥ c)", "relative_intensity": 17, "raman_active": true, "kinetic_energy": "S 74%, W 26%", "motion": "stretches W–S"}, {"frequency_cm-1": 384, "symmetry": "E (⊥ c)", "relative_intensity": 100, "raman_active": true, "kinetic_energy": "S 60%, Mo 40%", "motion": "stretches Mo–S"}, {"frequency_cm-1": 384, "symmetry": "E (⊥ c)", "relative_intensity": 100, "raman_active": true, "kinetic_energy": "S 60%, Mo 40%", "motion": "stretches Mo–S"}, {"frequency_cm-1": 411, "symmetry": "A1 (∥ c)", "relative_intensity": 0, "raman_active": true, "kinetic_energy": "S 100%", "motion": "stretches Mo–S"}, {"frequency_cm-1": 414, "symmetry": "A1 (∥ c)", "relative_intensity": 0, "raman_active": true, "kinetic_energy": "S 100%", "motion": "stretches Mo–S"}, {"frequency_cm-1": 424, "symmetry": "A1 (∥ c)", "relative_intensity": 0, "raman_active": true, "kinetic_energy": "S 100%", "motion": "stretches W–S"}, {"frequency_cm-1": 440, "symmetry": "A1 (∥ c)", "relative_intensity": 4, "raman_active": true, "kinetic_energy": "S 75%, W 25%", "motion": "stretches W–S"}, {"frequency_cm-1": 471, "symmetry": "A1 (∥ c)", "relative_intensity": 20, "raman_active": true, "kinetic_energy": "S 60%, Mo 40%", "motion": "stretches Mo–S"}, {"frequency_cm-1": 473, "symmetry": "A1 (∥ c)", "relative_intensity": 0, "raman_active": true, "kinetic_energy": "S 61%, Mo 39%", "motion": "stretches Mo–S"}]}, "ground_state": {"method": "r²SCAN+rVV10", "program": "dft", "energy_above_hull_meV_per_atom": 8, "magnetic_order": "none"}, "notes_on_the_results": {"notes": ["The second strongest line, at 384 cm⁻¹, is 100% as strong as the strongest, so a small error could make them change places.", "The Born charges, as means over directions and each element's atoms, are −0.36 for W, −0.71 for Mo and 0.30 for S. A line's dipole needn't follow from the mean Born charges, since their principal values run from −0.88 to −0.37 for Mo.", "The lowest vibration at Γ, at 5 cm⁻¹, is too near zero to tell whether the crystal would distort.", "In this method a strain lowers the structure's energy, so it is mechanically unstable, and these values are for it undistorted.", "The remaining notes are on the crystal's structure and ground state.", "At its size, the gap in r²SCAN+rVV10 is typically 20 to 40% too narrow, by our tests, and can be under half the real one."]}, "run_times": {"this_property": ["r²SCAN+rVV10 finite-difference Γ-point phonons with their ground state (9 atoms, 144 k-points): 48 s on 16 vCPUs (AMD EPYC).", "r²SCAN DFPT permittivity and Born charges with their ground state (9 atoms, 144 k-points, further k-points of its own for the field's response): 19 s on 16 vCPUs (AMD EPYC).", "Together these used 18 vCPU-minutes."]}}